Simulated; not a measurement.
{"material": "Mg", "structure_type": "space group P6_3/mmc", "space_group": "P6_3/mmc (194)", "method": "Plane-wave PAW DFT, on a perfect, fully ordered crystal. r²SCAN, PBEsol and RPBE each relaxed it at 0 K within its space group, and searched its primitive cell for a lower electronic or magnetic state. Each keeps its own lattice. The main method is r²SCAN, whose lattice and moments any further method takes, with no such search. Spin–orbit coupling is left out unless it's named. The linearised Boltzmann equation was solved with harmonic phonons and their couplings from density-functional perturbation theory. It leaves out thermal expansion, anharmonicity, defects, and scattering by other electrons or by spins. A mean resistivity is that of the mean conductivity. A mean free path is the Fermi surface's ρλ over the resistivity, unless it's weighted by the current.", "lab_check": "This method passed its lab check on elemental metals. At room temperature the main method differed from the measured phonon-limited resistivities of 7 nonmagnetic cubic metals by 8% on average (6 too low), and gave no value for one hexagonal one. In the one magnet, whose scattering by spins it leaves out, it was 55% too low. It differed from less certain values for Ru by 13% on average (all too low).", "conventional_cell_by_method": {"r²SCAN": {"a_A": 3.1799, "c_A": 5.1563}, "PBEsol": {"a_A": 3.1754, "c_A": 5.1572}, "RPBE": {"a_A": 3.2295, "c_A": 5.2454}}, "primitive_cell_in_r²SCAN": {"vectors_A": [[3.1799, 0.0, 0.0], [-1.59, 2.7539, 0.0], [0.0, 0.0, 5.1563]], "fractional_sites": [["Mg", 0.3333, 0.6667, 0.25], ["Mg", 0.6667, 0.3333, 0.75]]}, "by_method": {"r²SCAN": {"resistivity_uohm_cm": {"295 K": {"along a": 4.29, "along c": 3.62, "mean": 4.04}, "373 K": {"along a": 5.56, "along c": 4.69, "mean": 5.24}, "673 K": {"along a": 10.2, "along c": 8.61, "mean": 9.63}}, "at_295_K": {"mean_free_path_nm": {"along a": 25.4, "along c": 26.9}, "current_weighted_mean_free_path_nm": {"along a": 27.0, "along c": 28.4}}, "on_the_0_K_Fermi_surface": {"electron_phonon_coupling": 0.23, "transport_coupling": {"along a": 0.201, "along c": 0.199}, "log_mean_phonon_meV": 20.8, "squared_plasma_energy_eV2": {"along a": 51.6, "along c": 60.6}}}, "PBEsol": {"resistivity_uohm_cm": {"295 K": {"along a": 3.94, "along c": 3.34, "mean": 3.72}, "373 K": {"along a": 5.11, "along c": 4.32, "mean": 4.81}, "673 K": {"along a": 9.39, "along c": 7.94, "mean": 8.85}}, "at_295_K": {"mean_free_path_nm": {"along a": 24.7, "along c": 26.4}, "current_weighted_mean_free_path_nm": {"along a": 26.2, "along c": 27.6}}, "on_the_0_K_Fermi_surface": {"electron_phonon_coupling": 0.244, "transport_coupling": {"along a": 0.204, "along c": 0.2}, "log_mean_phonon_meV": 20.5, "squared_plasma_energy_eV2": {"along a": 57.2, "along c": 66.4}}}, "RPBE": {"resistivity_uohm_cm": {"295 K": {"along a": 4.3, "along c": 3.6, "mean": 4.04}, "373 K": {"along a": 5.56, "along c": 4.66, "mean": 5.22}, "673 K": {"along a": 10.2, "along c": 8.54, "mean": 9.58}}, "at_295_K": {"mean_free_path_nm": {"along a": 23.3, "along c": 25.1}, "current_weighted_mean_free_path_nm": {"along a": 24.7, "along c": 26.1}}, "on_the_0_K_Fermi_surface": {"electron_phonon_coupling": 0.255, "transport_coupling": {"along a": 0.213, "along c": 0.209}, "log_mean_phonon_meV": 19.8, "squared_plasma_energy_eV2": {"along a": 55.1, "along c": 64.6}}}}, "mean_resistivity_at_295_K": {"range_across_methods_as_percent_of_their_mean": 8.2, "over_copper's_in_the_same_functional": {"r²SCAN": 2.43, "PBEsol": 2.29, "RPBE": 2.17}}, "convergence_in_r²SCAN_at_295_K": {"meshes": {"electrons": [20, 20, 12], "phonons": [5, 5, 3], "scattering": [20, 20, 12]}, "compared_with": {"electrons": [35, 35, 20], "phonons": [7, 7, 5], "scattering": [28, 28, 18]}, "largest_change_of_the_resistivity_along_an_axis_percent": 0.4}, "run_times": ["r²SCAN relaxation of the crystal, with a search for lower electronic states, in the DFT code (2 atoms): 98 s on 16 vCPUs (Intel Xeon).", "PBEsol relaxation of the crystal, with a search for lower electronic states, in the DFT code (2 atoms): 29 s on 32 vCPUs (Intel Xeon).", "RPBE relaxation of the crystal, with a search for lower electronic states, in the DFT code (2 atoms): 64 s on 32 vCPUs (Intel Xeon).", "r²SCAN phonons and phonon-limited resistivity, in the DFT code, 2 runs (2 atoms): 124 to 244 s each on 32 vCPUs (AMD EPYC, AMD EPYC 9755).", "PBEsol phonons and phonon-limited resistivity, in the DFT code, 2 runs (2 atoms): 135 to 169 s each on 32 vCPUs (AMD EPYC, AMD EPYC 9755).", "RPBE phonons and phonon-limited resistivity, in the DFT code, 2 runs (2 atoms): 115 to 165 s each on 32 vCPUs (AMD EPYC 9755, Intel Xeon).", "r²SCAN phonons and phonon-limited resistivity, in the DFT code (2 atoms): 88 s on one H100."]}